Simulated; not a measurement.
{"material": "P4/mmm MnAl(101) on P4₂/mnm CrO₂(100)", "family": "joints between two conductors", "design": {"substrate": "CrO2", "film": "MnAl", "fit": 1}, "method": "One abrupt interface between two stoichiometric slabs in vacuum, at 0 K, with the film strained to the substrate. Indices are on the axes of each space group's standard setting. Each crystal was relaxed beforehand in r²SCAN+rVV10 in VASP. The learned potential PET-MAD ranked its faces and endings, and with D3 chose the arrangement, and but for magnetic metals and some other magnets set the film's thinning and inner displacements and each slab's far face, which DFT holds as they are. r²SCAN+rVV10 in our DFT code (PAW, 480 eV, dipole correction) relaxed up to 6 Å on each side of the interface, and the same atoms of each slab alone, for up to three pairs of endings. The values are those of the pair with the highest work of separation less the cost of its two cuts, which is the potential's less what the bare slabs gain in DFT.", "check_against_measurements": {"summary": "The works were compared with published values for 30 pairs. The 6 pairs of solid elements, whose values rest on estimated surface energies, were 0.27 J/m² off (root mean square), but the 24 of a metal on a carbide, nitride or boride, mostly measured as liquid drops and then raised by 28% (the median by which the solid metals' calculated surface energies exceed their liquids' measured surface tensions), were 1.3 J/m² too high on average, and their differences hardly beat predicting none (1.15 against 1.26 J/m²). The work functions of 41 faces, nearly all of elements, were 0.31 eV off, and 0.11 eV too low on average. Works between other compounds, and the distance, are unchecked. About a fifth of the library was added after this comparison: most of its magnets, ordered alloys and semimetals, every crystal of over 24 atoms, and those with Pr, Nd or a noble gas.", "properties": {"work of separation": {"bar": "missed, with an error in a change of 1.18 J/m², against a bar of 0.45 and 1.44 for predicting no change", "least_change_taken_as_resolved": "1.45 J/m²"}, "contact potential": {"bar": "missed, with an error in a change of 0.41 eV, against a bar of 0.30 and 0.82 for predicting no change", "least_change_taken_as_resolved": "0.45 eV"}}}, "warnings": ["r²SCAN often makes a magnetic metal's moments too large, as it may CrO₂'s.", "r²SCAN often makes a magnetic metal's moments too large, as it may MnAl's.", "Only one relative direction of the two magnets' spins was tried.", "Nothing tests how far the two crystals would react in time, or whether this interface could be grown. Other faces, endings or oxygen contents can give very different values."], "substrate": {"formula": "CrO2", "space_group": "P4_2/mnm", "lattice_lengths_A": [4.406, 4.406, 2.914], "face": "(100)", "cells_in_the_ending": 1, "outer_planes_before_relaxing": "O, Cr at 0.9 Å, O at 1.7 Å, O at 2.2 Å", "on_the_relaxed_bare_face": "each element's outermost atom lies at a depth of 0.0 Å for O and 0.9 Å for Cr", "bare_work_function_eV": 6.46}, "film": {"formula": "MnAl", "space_group": "P4/mmm", "lattice_lengths_A": [2.79, 2.79, 3.52], "face": "(101)", "cells_in_the_ending": 1, "outer_planes_before_relaxing": "Mn₂Al₂, Mn₂Al₂ at 2.2 Å", "on_the_relaxed_bare_face": "each element's outermost atom lies at a depth of 0.0 Å for Al and 0.1 Å for Mn", "note": "The lattice lengths are the unstrained crystal's, and the bare levels the strained film's.", "bare_work_function_eV": 4.78}, "fit": "1 cell of MnAl(101) on 2 of CrO₂(100), with [010] along [001], in 25.7 Å² and 60 atoms; the film is strained by +4.4% and −1.9% in the plane and −1.4% along its normal", "values": {"work_of_separation_J_per_m2": 3.25, "shortest_distance_across_A": 1.79, "contact_potential_eV": -1.68}, "standard_errors": {}, "definitions": {"work_of_separation_J_per_m2": "The energy to part the interface into two relaxed slabs, with the film still strained.", "shortest_distance_across_A": "The shortest distance between an atom of the substrate and one of the film.", "contact_potential_eV": "The film's work function less the substrate's, on the bare faces that join."}, "search": ["the learned potential PET-MAD, with D3's dispersion, relaxed 32 placings, and has a work of separation of 3.53 J/m² for this one", "CrO₂ ends, before relaxing and in one cell of its face, in O, Cr at 0.9 Å, O at 1.7 Å, O at 2.2 Å", "MnAl ends, before relaxing and in one cell of its face, in Mn₂Al₂, Mn₂Al₂ at 2.2 Å", "MnAl's (101) is (111) on the fcc-like axes that are often used for it", "the potential has no spin, and was given V in place of Cr and Cr in place of Mn", "in the search, magnetic CrO₂ kept its bulk's structure throughout", "in the search, magnetic MnAl kept its bulk's structure throughout"], "other_endings": [], "bonding": "shortest distance across 1.79 Å (Al–O, the film's atom first); contacts within 1.17 times their covalent radii and 0.7 Å of both atoms' shortest: Al–O 7.8 per nm² at 1.79 Å, Mn–O 15.6 per nm² at 2.17–2.23 Å, Mn–Cr 7.8 per nm² at 2.61–2.72 Å", "magnetism": ["bulk CrO₂ is ferromagnetic, with 2.3 µB on Cr and 2.0 µB for each formula unit, which came lowest from 7 collinear starts in VASP's r²SCAN before it was relaxed, by 91 meV for each magnetic atom; longer and non-collinear orders weren't tried, and the real crystal's may differ", "in our DFT code's spheres, which differ from VASP's, its magnetic atoms nearest the interface have 2.1 µB on Cr, against 1.6 µB on Cr at the bare face; inside the slab they have 1.9 µB on Cr", "bulk MnAl is antiferromagnetic, with 3.1 µB on Mn, which came lowest from 6 collinear starts in VASP's r²SCAN before it was relaxed, by 30 meV for each magnetic atom; longer and non-collinear orders weren't tried, and the real crystal's may differ", "in our DFT code's spheres, which differ from VASP's, its magnetic atoms nearest the interface have 3.1 to 3.2 µB on Mn, against 3.7 µB on Mn at the bare face; inside the slab they have 3.2 µB on Mn", "MnAl's cells are counted as magnetic ones, and its slab's moments needn't cancel", "with spins started as in the bulk, the joined cell has 26.4 µB, and its parts 24.0"], "moments_of_the_structures_atoms_bohr_magnetons": [-0.29, 1.94, -0.09, -0.1, 1.85, -0.12, -0.11, 1.86, -0.1, -0.1, 1.86, -0.1, -0.1, 1.95, -0.01, -0.04, 2.11, -0.03, -0.29, 1.94, -0.09, -0.1, 1.85, -0.12, -0.12, 1.86, -0.1, -0.09, 1.86, -0.09, -0.09, 1.95, -0.04, -0.04, 2.09, 0.09, 3.67, 0.02, -3.66, -0.02, 3.19, -0.01, -3.18, 0.01, 3.18, 0.0, -3.17, -0.0, 3.09, 0.0, -3.09, -0.0, 3.08, 0.0, -3.09, -0.0, 3.2, -0.02, -3.14, 0.03], "structure": {"cell_A": [[2.914, 0.0, 0.0], [0.0, 8.813, 0.0], [0.0, 0.0, 38.4]], "symbols": "O Cr O O Cr O O Cr O O Cr O O Cr O O Cr O O Cr O O Cr O O Cr O O Cr O O Cr O O Cr O Mn Al Mn Al Mn Al Mn Al Mn Al Mn Al Mn Al Mn Al Mn Al Mn Al Mn Al Mn Al", "substrate_atoms": 36, "positions_from_the_learned_potential_A": [[0.0, 1.33, 6.79], [1.46, 2.2, 7.66], [0.0, 3.07, 8.53], [1.46, 0.87, 8.99], [0.0, 0.0, 9.86], [1.46, 3.54, 10.73], [0.0, 1.33, 11.19], [1.46, 2.2, 12.06], [0.0, 3.07, 12.93], [1.46, 0.87, 13.4], [0.0, 0.0, 14.27], [1.46, 3.54, 15.13], [0.0, 1.33, 15.6], [1.46, 2.2, 16.47], [0.0, 3.07, 17.34], [1.46, 0.87, 17.8], [0.0, 0.0, 18.67], [1.46, 3.54, 19.54], [0.0, 5.74, 6.79], [1.46, 6.61, 7.66], [0.0, 7.48, 8.53], [1.46, 5.28, 8.99], [0.0, 4.41, 9.86], [1.46, 7.94, 10.73], [0.0, 5.74, 11.19], [1.46, 6.61, 12.06], [0.0, 7.48, 12.93], [1.46, 5.28, 13.4], [0.0, 4.41, 14.27], [1.46, 7.94, 15.13], [0.0, 5.74, 15.6], [1.46, 6.61, 16.47], [0.0, 7.48, 17.34], [1.46, 5.28, 17.8], [0.0, 4.41, 18.67], [1.46, 7.94, 19.54], [2.91, 8.4, 31.61], [1.46, 1.79, 31.61], [2.91, 4.0, 31.61], [1.46, 6.2, 31.61], [2.91, 6.7, 29.46], [1.46, 0.09, 29.46], [2.91, 2.3, 29.46], [1.46, 4.5, 29.46], [2.91, 5.0, 27.3], [1.46, 7.2, 27.3], [2.91, 0.6, 27.3], [1.46, 2.8, 27.3], [2.91, 3.3, 25.14], [1.46, 5.5, 25.14], [2.91, 7.71, 25.14], [1.46, 1.1, 25.14], [2.91, 1.6, 22.99], [1.46, 3.8, 22.99], [2.91, 6.01, 22.99], [1.46, 8.21, 22.99], [2.91, 8.71, 20.83], [1.46, 2.1, 20.83], [2.91, 4.31, 20.83], [1.46, 6.51, 20.83]], "relaxed_positions_A": [[0.0, 1.33, 6.79], [1.46, 2.2, 7.66], [0.0, 3.07, 8.53], [1.46, 0.87, 8.99], [0.0, 0.0, 9.86], [1.46, 3.54, 10.73], [0.0, 1.33, 11.19], [1.46, 2.2, 12.06], [0.0, 3.07, 12.93], [1.46, 0.87, 13.4], [-0.0, -0.0, 14.24], [1.46, 3.53, 15.13], [0.0, 1.32, 15.62], [1.46, 2.22, 16.42], [-0.0, 3.05, 17.39], [1.46, 0.94, 17.93], [0.0, -0.02, 18.53], [1.46, 3.58, 19.86], [0.0, 5.74, 6.79], [1.46, 6.61, 7.66], [0.0, 7.48, 8.53], [1.46, 5.28, 8.99], [0.0, 4.41, 9.86], [1.46, 7.94, 10.73], [0.0, 5.74, 11.19], [1.46, 6.61, 12.06], [0.0, 7.48, 12.93], [1.46, 5.28, 13.4], [-0.0, 4.4, 14.24], [1.46, 7.94, 15.12], [0.0, 5.72, 15.62], [1.46, 6.62, 16.4], [0.0, 7.46, 17.34], [1.46, 5.37, 17.94], [0.0, 4.42, 18.55], [1.46, 8.01, 19.84], [2.91, 8.85, 31.89], [1.45, 2.25, 31.89], [2.91, 4.45, 31.89], [1.45, 6.65, 31.89], [2.91, 7.15, 29.73], [1.45, 0.55, 29.73], [2.91, 2.75, 29.73], [1.45, 4.95, 29.73], [2.91, 5.45, 27.57], [1.45, 7.66, 27.57], [2.91, 1.05, 27.57], [1.45, 3.25, 27.57], [2.91, 3.72, 25.42], [1.45, 5.93, 25.38], [2.91, 8.13, 25.43], [1.45, 1.52, 25.4], [2.91, 1.95, 23.21], [1.45, 4.13, 23.31], [2.91, 6.35, 23.17], [1.45, 8.53, 23.32], [2.91, 8.95, 21.25], [1.45, 2.22, 21.03], [2.91, 4.54, 21.16], [1.45, 6.63, 20.98]], "largest_force_eV_per_A": 0.05}, "notes_on_the_results": {"warnings": ["The MnAl that is made as a ferromagnet has extra Mn (Fang et al., Sci. Rep. 8, 2525), which this crystal lacks."]}, "run_times": ["structure search with the learned potential PET-MAD and D3 (60 atoms): 75 s on 16 vCPUs (Intel Xeon).", "r²SCAN+rVV10 relaxation of a slab in our DFT code, 3 runs (24 to 60 atoms): 44 to 631 s each on 16 vCPUs (AMD EPYC).", "r²SCAN+rVV10 single point of a slab in our DFT code, 3 runs (24 to 60 atoms): 23 to 287 s each on 16 vCPUs (AMD EPYC)."]}